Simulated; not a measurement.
{"formula": "Fe3O2(O2)3", "space_group": "R-3m", "property": "Bader charges", "method": {"name": "r²SCAN+U (U = 2.5 eV on Fe), with Bader's analysis of the density", "program": "our DFT code", "known_error": "In our tests on over 100 crystals, our DFT code's and VASP's mean charges of an element differed by 0.01 e in the median, and by about 0.3 e at most, in perchlorates, where our DFT code's match a calculation with all the electrons."}, "notes": ["Sites are numbered by element in the order of the structure's list, and are given only where an element's atoms differ by 0.05 e or more.", "A range is over the atoms of one site, which the magnetic order or its distortion makes unlike.", "A Bader charge is not an oxidation state: in a salt it's usually smaller, and in an alloy it also counts how the atoms share the space.", "Our own script averages the atoms' charges, and gives any maximum of the density on a bond between two like atoms of a non-metal or metalloid to those atoms.", "Electrons between the atoms, as in an electride, count as an atom's unless the density has a maximum there.", "The remaining notes are on the crystal's structure and ground state.", "A non-collinear magnetic order, of which none was calculated, may be lower.", "The crystal's O₂ or O₃ groups have unpaired electrons, which r²SCAN+U spreads into a band. The superoxides of K, Rb and Cs are really insulators (Kováčik et al., 2012, arXiv:1206.1423), and this crystal may well be one too.", "r²SCAN+U can choose the wrong magnetic order, or give one to a crystal that really has none."], "caution": "The crystal's structure or ground state is in some doubt; see the notes after the results.", "values": {"mean_charges_e": {"Fe": 1.9, "O": -0.71}, "charges_of_unlike_sites_e": {"O1": -1.21, "O2": {"from": -0.58, "to": -0.53}}, "mean_basin_volumes_Å3": {"Fe": 8.0, "O": 11.7}}, "structure": {"cell": {"a": 6.617, "c": 9.422}, "sites": [["Fe", "9d", 0.5, 0, 0.5], ["O", "6c", 0, 0, 0.1368], ["O", "18f", 0.3956, 0, 0]], "relaxed_in": "r²SCAN+U (U = 2.5 eV on Fe)", "starting_structure": "a calculated one, made by putting other elements into a structure from the Materials Project or the Crystallography Open Database and relaxing it with the learned potential PET-OMat"}, "ground_state": {"method": "r²SCAN+U", "program": "our DFT code", "energy_above_hull_meV_per_atom": 257, "magnetic_order": "antiferromagnetic"}, "notes_on_the_results": {"notes": ["The remaining notes are on the crystal's structure and ground state.", "In its magnetic order, a distortion strains the crystal by up to 0.7% and shifts atoms by up to 0.02 Å, which is averaged out in the structure that is given."]}, "run_times": {"this_property": ["Our DFT code, r²SCAN+U single point with Bader charges (22 atoms, 432 k-points, spin-polarised): 2.4 min on 16 vCPUs (AMD EPYC)."]}}